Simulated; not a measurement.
{"formula": "PtCuZn", "space_group": "Imm2", "property": "Bader charges", "method": {"name": "r²SCAN, with Bader's analysis of the density", "program": "our DFT code", "known_error": "In our tests on over 100 crystals, our DFT code's and VASP's mean charges of an element differed by 0.01 e in the median, and by about 0.3 e at most, in perchlorates, where our DFT code's match a calculation with all the electrons."}, "notes": ["A Bader charge is not an oxidation state: in a salt it's usually smaller, and in an alloy it also counts how the atoms share the space.", "Our own script averages the atoms' charges, and gives any maximum of the density on a bond between two like atoms of a non-metal or metalloid to those atoms.", "Electrons between the atoms, as in an electride, count as an atom's unless the density has a maximum there.", "The values leave out spin–orbit coupling."], "structure": {"cell": {"a": 2.779, "b": 3.655, "c": 7.95}, "sites": [["Pt", "2a", 0, 0, 0], ["Cu", "2a", 0, 0, 0.3317], ["Zn", "2a", 0, 0, 0.6664]], "relaxed_in": "r²SCAN", "starting_structure": "a calculated one from the Alexandria database"}, "values": {"mean_charges_e": {"Pt": -0.75, "Cu": 0.22, "Zn": 0.53}, "mean_basin_volumes_Å3": {"Pt": 18.3, "Cu": 11.2, "Zn": 10.8}}, "ground_state": {"method": "r²SCAN", "program": "our DFT code", "energy_above_hull_meV_per_atom": 68, "magnetic_order": "none"}, "run_times": {"this_property": ["Our DFT code, r²SCAN single point with Bader charges (3 atoms, 5,184 k-points): 39 s on 4 vCPUs (AMD EPYC)."]}}